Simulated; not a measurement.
{"formula": "LiBeN2H5F4", "space_group": "Pna2_1", "property": "point defect", "of": {"defect": "N vacancy", "site": ["N", "4a", 0.0222, 0.5868, 0.9861]}, "method": {"name": "r²SCAN supercell at one k-point, searched from several starting structures in PBEsol, corrected for its size, and set against HSE06's band edges", "program": "VASP 6.6.1, with our DFT code for the band edges and the permittivity, and pydefect 0.10.1 for the correction", "known_error": "Seven anion vacancies' levels were 0.6 eV from measured ones on average; formation energies were 0.5 eV off for Schottky and Frenkel pairs, nearly all in halides, and a like calculation of neutral oxygen vacancies was 0.8 eV off."}, "notes": ["Only the nearest neighbours are listed, so longer bonds may be left out.", "The remaining notes are on the crystal's structure and ground state.", "The gap in r²SCAN is typically 20 to 30% too narrow, by our tests."], "caution": "Some of these results are doubtful; see the notes after them.", "structure": {"cell": {"a": 9.789, "b": 8.807, "c": 5.046}, "sites": [["Li", "4a", 0.1817, 0.0635, 0], ["Be", "4a", 0.158, 0.8712, 0.4995], ["N", "4a", 0.0222, 0.5868, 0.9861], ["N", "4a", 0.0562, 0.275, 0.4916], ["H", "4a", 0.0099, 0.5397, 0.8009], ["H", "4a", 0.0265, 0.1986, 0.349], ["H", "4a", 0.0463, 0.2265, 0.6766], ["H", "4a", 0.122, 0.6174, 0.0039], ["H", "4a", 0.1575, 0.3009, 0.4593], ["F", "4a", -0.0025, 0.8587, 0.4821], ["F", "4a", 0.195, 0.8868, 0.8003], ["F", "4a", 0.2029, 0.015, 0.3496], ["F", "4a", 0.2215, 0.7274, 0.3803]], "relaxed_in": "r²SCAN", "starting_structure": "a measured one from the Crystallography Open Database"}, "values": {"stable_charges": null, "transition_levels": null, "formation_energy_with_fermi_level_at_valence_band_top_eV": null, "formation_energy_with_fermi_level_in_mid_gap_eV": null}, "ground_state": {"method": "r²SCAN", "program": "our DFT code", "energy_above_hull_meV_per_atom": 107, "magnetic_order": "none"}, "notes_on_the_results": {"notes": ["Charges from +3 to −1 were calculated, in a supercell of 104 atoms whose images lie 10.1 Å apart. There, at one mean-value k-point, away from Γ, VASP relaxed 16 defect structures with PBEsol, and then, with r²SCAN, the best at each charge that the defect held. A relaxation stops, often at its first step in the second functional, once it is predicted to gain under 4 meV more in the first or 8 meV in the second, and that gain is counted. One that runs out of steps may have up to 50 meV left. The size correction (after Kumagai and Oba) uses a static permittivity of 4.6 to 6.0 by axis. Of two sites it is on the one that is lowest at a charge of +1, by 1.25 eV in PBEsol. Its other charges were started only there, and on another site its levels may differ.", "The band edges are HSE06's, by our DFT code, 7.5 eV apart. Aligned by the mean electrostatic potential, HSE06's valence-band top lies 0.81 eV below r²SCAN's, and its conduction-band bottom 0.42 eV above r²SCAN's, whose gap is 6.30 eV with the supercell's settings. Unless it is said below, a deep level stays put while those edges move, so its depth changes by that edge's shift.", "The defect's levels aren't settled, since at a charge of +3 the whole cell rearranged.", "The study goes on without counting those runs of the defect, so none of the numbers below is settled. That leaves no calculated state at a charge of +3, though one there may be stable. It may lie far lower, so any formation energy below may be far too high, and any charge beyond those that were calculated is a guess. As the Fermi level rises through the gap, the defect's charge goes from +1 to −1. (+1/−1) lies 4.11 eV above the valence-band top and 3.42 eV below the conduction-band bottom. It takes more than one electron at once (negative U), and there the charge 0 lies 1.80 eV higher.", "At a charge of +1, one H atom nearby moves 1.5 Å, and then has 1 N at 1.03 Å, while 4 other H atoms move 0.8 to 1.1 Å, and 6 atoms have between them formed 3 H–N bonds of 1.02 to 1.08 Å. At a charge of −1, one H atom nearby moves 2.1 Å, and then has 1 H at 0.74 Å, while 2 other H atoms move 1.3 to 1.4 Å.", "Formation energy, not settled: 0.02 eV with the Fermi level in mid-gap (−3.75 eV at the valence-band top and −3.06 eV at the conduction-band bottom), with a chemical potential, counted from the element at 0 K, of 0.00 eV for N, in equilibrium with solid LiF from the Materials Project, solid Be(NH₃)₂F₂ from the Materials Project, solid (NH₄)₂BeF₄ from the Materials Project and solid NH₄Li₂Be₂F₇ from the Materials Project. By these energies the crystal can't form from F₂, H₂ and N₂ at 1000 K and 1 bar (−1.09 eV for F, −0.71 eV for H and −1.03 eV for N), so, of the growths that its competing phases allow, the one that needs the least of those gases is taken, whether or not it is the best. Where the energy is below zero, the defect would form until it had moved the Fermi level. These energies put the crystal 107 meV per atom above its competing phases of other formulas, so it is taken as level with them, which narrows the chemical potentials' range or fixes them.", "At a charge of +3 at least one starting structure didn't settle, or rearranged the whole cell, and is left out.", "These further numbers aren't settled. A state at a charge of +3 isn't counted, since the whole cell rearranged. If it is counted, then by r²SCAN's own states, at +3, +1, 0 and −1, (+3/+1) lies 1.68 eV above the valence-band top."]}, "run_times": {"this_property": ["Our DFT code, r²SCAN single point (52 atoms, 24 k-points): 36 s on 4 vCPUs (Intel Xeon).", "Our DFT code, r²SCAN single point (52 atoms, 90 k-points): 9 s on 16 vCPUs (AMD EPYC).", "Our DFT code, HSE06 single point with band energies (52 atoms, 18 k-points, bands at 1 k-point): 1.9 min on 16 vCPUs (AMD EPYC).", "Our DFT code, r²SCAN single point with band energies (52 atoms, 54 k-points, bands at 4 k-points): 16 s on 16 vCPUs (AMD EPYC).", "Our DFT code, r²SCAN DFPT Γ-point phonons, permittivity and Born charges with their ground state (52 atoms, 24 k-points, further k-points of its own for the field's response): 70 s on 16 vCPUs (AMD EPYC).", "pydefect, finite-size charge corrections, 18 runs: 2 to 3 s each on 4 vCPUs (AMD EPYC), summing to 45 s.", "Its runs, timed or not, include those on the perfect crystal, and any on an element, but not those behind its hull of competing phases."]}}